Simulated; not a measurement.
{"formula": "La2Co3IrAs4", "space_group": "P-4m2", "property": "altermagnetism and spin splitting", "method": {"name": "r²SCAN", "program": "dft", "known_error": "Its classing of a given order agreed with a second analysis for all 137 antiferromagnets in our tests, so it is as sure as the calculated order and structure."}, "notes": ["The values leave out spin–orbit coupling.", "The remaining notes are on the crystal's structure and ground state.", "r²SCAN puts the magnetic metals Cr, Fe and Co too low in energy beside many of their compounds, so one that has been made can seem unstable, most of all where that element is among its competing phases.", "r²SCAN can give a metal moments that are too large, or that the real one lacks, and can choose the wrong order."], "structure": {"cell": {"a": 4.243, "c": 9.527}, "sites": [["La", "2g", 0, 0.5, 0.2571], ["Co", "1a", 0, 0, 0], ["Co", "2g", 0, 0.5, 0.6086], ["Ir", "1b", 0.5, 0.5, 0], ["As", "1c", 0.5, 0.5, 0.5], ["As", "1d", 0, 0, 0.5], ["As", "2g", 0, 0.5, 0.861]], "relaxed_in": "r²SCAN", "starting_structure": "a calculated one from the Alexandria database"}, "values": {"is_altermagnet": false, "largest_spin_moment_within_a_sphere_μB": 1.41}, "ground_state": {"method": "r²SCAN", "program": "dft", "energy_above_hull_meV_per_atom": 118, "magnetic_order": "antiferromagnetic"}, "notes_on_the_results": {"notes": ["In the calculated order, spins are opposed in all of the Co1–Co1 pairs at 4.24 Å and in none at 6.00 Å. An element's sites are numbered as they come in the structure. The real crystal's pattern can be another.", "It isn't an altermagnet, since a translation takes one spin's atoms to the other's, which makes the two spins' bands the same at every k-point. None of the orders that were searched is one."]}}